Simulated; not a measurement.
{"formula": "BaYCuFeO5", "space_group": "P4mm", "property": "band gap", "method": {"name": "HSE06, without phonons or spin–orbit coupling", "program": "dft", "known_error": "In our tests on 44 magnetic insulators of 3d metals, HSE06 missed the measured gap, mostly an edge of absorption, by 0.7 eV on average, and was usually too wide."}, "notes": ["Whether the gap is direct is judged in the zone of the magnetic cell, which is twice as large as the crystal's primitive cell and folds its bands.", "HSE06 can hold up moments and open a false gap in a compound that is really a metal, as many with one d electron or a mixed valence are.", "Excitations within a partly filled d shell can absorb light far below this gap.", "The remaining notes are on the crystal's structure and ground state.", "r²SCAN+U can choose the wrong magnetic order, or give one to a crystal that really has none."], "values": {"band_gap_eV": 2.72, "gap_type": "indirect", "least_direct_gap_eV": 3.32, "sizes_of_the_largest_moments_within_atomic_spheres_μB": {"Fe": 3.76, "Cu": 0.68, "O": 0.22}}, "structure": {"cell": {"a": 3.859, "c": 7.781}, "sites": [["Ba", "1a", 0, 0, 0], ["Y", "1a", 0, 0, 0.4673], ["Cu", "1b", 0.5, 0.5, 0.2576], ["Fe", "1b", 0.5, 0.5, 0.711], ["O", "1b", 0.5, 0.5, 0.9489], ["O", "2c", 0.5, 0, 0.2803], ["O", "2c", 0.5, 0, 0.6439]], "relaxed_in": "r²SCAN+U (U = 2.5 eV on Fe)", "starting_structure": "a calculated one from the Materials Project"}, "ground_state": {"method": "r²SCAN+U", "program": "dft", "energy_above_hull_meV_per_atom": 0, "band_gap_eV": 0.45, "magnetic_order": "antiferromagnetic"}, "run_times": {"this_property": ["HSE06 single point with band energies (18 atoms, 32 k-points, bands at 2 k-points, spin-polarised): 12 min on 16 vCPUs (Intel Xeon)."]}}